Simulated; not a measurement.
{"formula": "La3Ta2P2N4", "space_group": "I4/mmm", "property": "optical response and colour of a metal", "method": {"name": "r²SCAN", "program": "dft", "known_error": "In our tests on 21 metals, its reflectance near 633 nm missed the measured one by 4 percentage points in the median, but by 19 to 28 in copper, TiN and AuAl₂, and in an earlier test by 38 in VN."}, "notes": ["The spectrum is that of independent particles, without local fields or spin–orbit coupling. The free electrons' damping isn't calculated, but taken as 0.1 eV. The transitions between bands are smeared by 0.1 eV, and their lifetimes, which would smooth peaks and dips, are left out.", "A reflectance is a flat surface's at normal incidence, and the colour is that of its mirror reflection in daylight. They and ε are means over polarisations. The film is free-standing and has that mean ε, and the sunlight is AM1.5G. The sphere is far smaller than the wavelength, and a value for a range is a mean over photon energy. The dip is the lowest clear local minimum from 390 to 750 nm, and its place is only rough.", "r²SCAN misplaces the f levels of La, so the transitions from or to them are unreliable.", "The lowest plasmon is taken as the first energy at which ε₁ rises through zero with an ε₂ under 2, or under 5 if that zero is sharp. The strongest peak of energy loss can lie far higher."], "values": {"unscreened_plasma_energy_of_free_electrons_eV": 2.26, "least_unscreened_plasma_energy_over_polarisations_eV": 0.25, "polarisation_of_plasmon_and_onset": "across c", "lowest_plasmon_eV": 0.8, "interband_onset_eV": 0.4, "width_of_clear_window_above_plasmon_eV": 0.69, "reflectance_percent": {"450 nm": 37, "550 nm": 41, "633 nm": 38, "650 nm": 38}, "permittivity_at_633_nm": {"ε1": 14, "ε2": 8.0}, "dip_in_reflectance": {"wavelength_nm": 420, "reflectance_percent": 37}, "interband_ε2": {"0.5 eV": 1.3, "0.75 eV": 0.89, "1 eV": 1.1, "1.25 eV": 2.8, "1.5 eV": 4.5, "2 eV": 8.0, "3 eV": 9.7, "5 eV": 7.5}, "colour_CIELAB": {"L*": 70, "a*": -3, "b*": 3, "C*": 5}, "sunlight_absorbed_by_an_opaque_piece_percent": 64, "daylight_through_a_10_nm_film_percent": 33, "width_of_hyperbolic_range_eV": 0.41, "absorption_of_a_small_sphere_in_water_um2_per_um3": {"400 to 700 nm": 8.7, "700 to 1350 nm": 1.6}, "mean_interband_ε2_from_800_to_2500_nm": 2.1}, "structure": {"cell": {"a": 4.141, "c": 22.26}, "sites": [["La", "2a", 0, 0, 0], ["La", "4e", 0, 0, 0.1653], ["Ta", "4e", 0, 0, 0.413], ["P", "4e", 0, 0, 0.3041], ["N", "8g", 0, 0.5, 0.0767]], "relaxed_in": "r²SCAN", "starting_structure": "a calculated one, made by putting other elements into a structure from the Materials Project or the Crystallography Open Database and relaxing it with the learned potential PET-OMat"}, "ground_state": {"method": "r²SCAN", "program": "dft", "energy_above_hull_meV_per_atom": 50, "magnetic_order": "none"}, "notes_on_the_results": {"notes": ["The free electrons' plasma energy is 2.26 eV (2.8 across c and 0.3 along c). The plasmon is given for light polarised across c, where the crystal conducts best. With the transitions between bands, the lowest plasmon lies at 0.80 eV, where that polarisation's ε₁ rises through zero and ε₂, with the free electrons' part, is 2.4. With such a loss a zero counts only if its width is under a fifth of its energy, and this one's width is 0.16 eV, which depends on the assumed damping. By axis, the lowest plasmons are: 0.80 eV across c and none under 8 eV (a zero at 7.98 eV is too damped) along c.", "Up to 8 eV, the mean ε₂ of the transitions between bands has local peaks of 13 at 2.3 eV, 13 at 4.0 eV and 9.0 at 5.9 eV. For light polarised across c, the ε₂ of the transitions between bands first reaches 1 at 0.40 eV. It stays under 1 from the plasmon up to 1.48 eV, which is a clear window of 0.69 eV.", "At 633 nm, depending on the polarisation, it reflects 37% across c and 40% along c, a contrast of 3 points.", "Between 0.5 and 5 eV, a small sphere of it in water absorbs with its most prominent peak at 0.72 eV, where its cross-section for each volume is 16 μm² per μm³ and ε is −2.8 + 3.0i for the polarisation that absorbs most. By 5 eV that cross-section has risen further, to 48. The sphere's plasmon needs ε₁ near −3.5 and a small ε₂.", "From 0.3 eV, the lowest energy that is looked at, to 0.71 eV the crystal is hyperbolic: ε₁ is negative for one polarisation and positive for another, and in both larger in size than ε₂. The loss matters least at 0.38 eV, where ε is −37 + 14i across c and 16 + 0.22i along c. Its upper end is set by the negative ε₁, and just beyond it ε is −2.8 + 3.0i across c."]}, "run_times": {"this_property": ["r²SCAN single point with independent-particle optics (11 atoms, 324 k-points, 162-point k-mesh for the optics, 149 bands, k·p interpolation between the k-points): 1.8 min on 4 vCPUs (AMD EPYC)."]}}